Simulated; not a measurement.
{"title": "A matched pair for the selective deposition of HfO₂: Hf(NMe₂)₄, with no inhibitor, on Ru(0001) and on HfO₂", "precursor": "Hf(NMe₂)₄ [tetrakis(dimethylamido)hafnium]", "series": ["Selective deposition: Hf(NMe₂)₄ [tetrakis(dimethylamido)hafnium], with no inhibitor, on two surfaces. The first is each member in turn, and the second is amorphous HfO₂ with 6.7 OH per nm²", "Selective deposition: each precursor, with no inhibitor, on two surfaces. The first is bare Ru(0001), and the second is amorphous HfO₂ with 6.7 OH per nm²"], "method": "Plane-wave PAW DFT, on periodic slabs. Learned potentials quenched any glass and proposed the poses and paths, and r²SCAN+rVV10 refined the lowest, so it gives the structures, bond lengths and charges. The other functionals' energies are single points on those structures, with hybrids only where the slab has a gap. A lower pose or path may exist, and only a few sorts of first reaction were searched.", "known_errors": "Such calculations failed our test of whether they predict a measured selectivity. A kinetic rule, which we fixed beforehand, turned their energies into a call of growth on one surface, on the other, or with no selectivity. It was right for 22 of 50 published cases (44%), where always saying “no selectivity” is right for 25. Of the 25 selective cases it got 6 and had 3 backwards, and it called 9 of the other 25 selective. Where all the functionals agreed it was right for 19 of 38. On 24 further cases it got 11, as does that same guess. This tests the slabs, the energies and that rule together, and says nothing of any one energy's accuracy. The simpler comparisons of rates that are given here weren't tested themselves, and neither they nor the methods' agreement should be read as a forecast of whether or where a film grows. Each surface is one small, ideal patch, which is taken to stay as it is. A rate is that of the most reactive site that was found, however scarce, so a face with few such sites can seem as reactive as one with many. Steps, grain boundaries, dirt, later reactions, the precursor's decomposition in the gas and the growth of nuclei are left out, so a ratio of first steps' rates isn't a film's selectivity. This method's transition states missed our check against measurements: r²SCAN+rVV10 put 18 of 19, mostly of small molecules on silicon and metals, lower against the gas than experiments do, and was off by 0.38 eV on average (76% of their mean size, or 3.7 decades in a rate at 250 °C), and rev-vdW-DF2 by 0.30 eV (59%). A second check judged r²SCAN+rVV10's mean errors by pass marks that we fixed beforehand. Its measurements are mostly of small molecules, and its desorptions mostly of weakly bound ones, near 200 K. The 55 free-energy barriers to desorption from metals were 22% off, mostly too high, which passes, but is no better than guessing one value for all (rev-vdW-DF2 was 30% off, mostly too low, and misses). Without Au and Ag r²SCAN+rVV10's error is 32%, which would miss. The 31 on bare oxides and graphite were 18% off, which passes (rev-vdW-DF2 was 29% off, and misses). The 20 prefactors of desorption were 1.5 decades off, mostly too high, which only just passes, but is no better than guessing one value for all. The 16 free-energy barriers to a first reaction on metals were 26% off, mostly too low, which misses (rev-vdW-DF2 was 26% off, mostly too low, and misses). The 14 free-energy barriers to a layer's decomposition on metals were 51% off, mostly too high, which misses, and is no better than guessing one value for all (rev-vdW-DF2 was 50% off, and misses). The worst was four times too high, in a perfect layer that left its fragments no free site, and 3 more layers gave no value. The 10 chances that a precursor reacts at a collision were 4.2 decades off, too high in 8, which misses, and is no better than guessing one value for all (rev-vdW-DF2 was 4.0 decades off, too high in 8, and misses). About half of those references are our estimates from the dose that saturates a face, whereas the calculation is for its best site. The 12 chances that H₂ or CH₄ reacts at a collision with a metal were 1.6 decades off, too high in 12, which passes (rev-vdW-DF2 was 1.0 decades off, too high in 10, and passes). The 43 full layers' densities were 27% off, which misses. On metals the outcome was right for 42 of 43 molecules that react on heating, and 18 of 27 that leave whole, which misses. Another 5 of its slowest cases hadn't ended. No rate was checked for a precursor of Mo, Ru or Hf, on a native oxide, or for any precursor on a layer.", "definitions": "Energies are electronic ones, in eV, with no zero-point term. A binding energy, a top and a reaction energy count from the surface and the molecule apart, and are negative where they lie lower. A reaction's top is its highest saddle, or what stands in for one, and its products may lie higher still. Its barrier is that top above the whole molecule's bound state, as it's given. No barrier was searched between that state and the gas or a path's start, so the desorption barrier is taken as the binding's size. A reaction's values are those of the site where its path was followed, and its product may lie lower at another. A table of the fastest reaction's rates takes each method's own fastest at each temperature. A star marks what is bound to the surface, and ·H a molecule or ligand that has taken up a hydrogen.", "rates": {"about": "Rates are by transition-state theory, from each named method's energies on r²SCAN+rVV10's structures, with a value for each temperature. The spread is the range of the methods' logarithms. rev-vdW-DF2 and optB88-vdW are close kin, so their agreement shows little. Gases are ideal, with their translation, rigid rotation, symmetry number and spin. Calculated vibrations are r²SCAN+rVV10's harmonic ones, of the whole molecule and of the surface's light atoms that it engages. A small imaginary one counts as real, and any under 50 cm⁻¹ is raised to that. Estimated vibrations come from a rule of ours, which turns a gas's rigid motions into soft vibrations and is fitted to calculated ones, so their prefactors are only typical ones. On 919 calculated states, most of them outside that fit, it misses the free energy's thermal part by 12% on average (about 13-fold in a rate at 280 °C), and by far more with bulky ligands, so it's shifted to match a like calculated state where there is one. Every site is taken to cover 0.2 nm², to match the calculated one, to ignore its neighbours and to trap each molecule that strikes it while it's empty. Desorption follows from that by detailed balance. “At once” marks a constant over kT/h, about 10¹³ s⁻¹, where this theory fails and no spread is given. A reaction's rate is how fast an unreacted site is converted for good, if that were its only reaction. A product can fall back until its by-product leaves, or until a further step uses it up, which is assumed to take a second. Only the time that a site spends unreacted is counted, so a rate can exceed that step's. An H atom that splits off an arriving molecule on a metal is assumed not to return. The rate includes the wait for a molecule, so it can't exceed the collisions, and methods that all reach that limit may still differ on the barrier. Tunnelling, other conformers and a weakly bound molecule's free gliding are left out, so the spread isn't the whole error. These are single steps on an ideal face, and not rates of growth.", "celsius": [150, 250, 350], "pressures_Pa": {"precursor": 10}}, "surfaces": {"Ru(0001)": {"is": "bare Ru(0001)", "work_function_eV": {"r²SCAN+rVV10": 5.15}}, "HfO₂": {"is": "amorphous HfO₂ with 6.7 OH per nm²", "note": "This is one patch of 1.2 nm² of one glass, whose sites differ from each other and from other patches'.", "slab's_band_edges_from_the_vacuum_eV": {"r²SCAN+rVV10": {"highest_filled": -5.69, "lowest_empty": -1.4}, "HSE06-D3(BJ)": {"highest_filled": -6.39, "lowest_empty": -1.07}}}}, "precursor_on_the_clean_surfaces": {"Ru(0001)": {"cell": "1.01 nm², 64 atoms before the gas, 3×3 k-points and 510 eV", "doubts": ["Some of these results are doubtful; see the notes after them."], "whole_molecule": {"held_by": "3 bonds between its Hf and the face's Ru and 3 bonds between its N and the face's Ru", "shortest_distances_Å": {"its Hf to the face's Ru": 2.85, "its N to the face's Ru": 2.22}, "its_most_stretched_bond": "Hf–N, by 5%", "bader_charge_of_the_bound_molecule_e": 0.01, "binding_energy_eV": {"r²SCAN+rVV10": -4.0, "rev-vdW-DF2": -3.24, "optB88-vdW": -3.21, "spread": "0.79 eV (20%)"}, "vibrations": "calculated", "desorption": {"log10_rate_constant_per_second": {"r²SCAN+rVV10": [-23.9, -14.8, -8.6], "rev-vdW-DF2": [-14.8, -7.4, -2.5], "optB88-vdW": [-14.5, -7.2, -2.3], "spread": [9.4, 7.6, 6.3]}}}, "fastest_reaction_by_r²SCAN+rVV10_at_250_C": {"equation": "Hf(NMe₂)₄ → C₈H₂₃HfN₄* + H*, by C–H scission", "doubts": ["Some of these results are doubtful; see the notes after them."], "sort": "scission of one of its C–H bonds", "lengths_at_its_top_Å": {"C–H, parting": 1.52}, "bader_charge_of_the_gas's_atoms_at_its_end_e": -0.48, "barrier_eV": {"r²SCAN+rVV10": 0.43, "rev-vdW-DF2": 0.4, "optB88-vdW": 0.49, "spread": "0.09 eV (21%)"}, "reaction_energy_eV": {"r²SCAN+rVV10": -4.51, "rev-vdW-DF2": -3.7, "optB88-vdW": -3.55, "spread": "0.96 eV (21%)"}, "vibrations": "calculated", "notes_on_the_results": {"doubts": ["On its path the molecule comes near its periodic image, so the values include that contact."]}}, "log10_rate_of_the_fastest_reaction_per_site_per_second": {"r²SCAN+rVV10": [4.1, 4.1, 4.0], "rev-vdW-DF2": [4.1, 4.1, 4.0], "optB88-vdW": [4.1, 4.1, 4.0], "spread": [0.0, 0.0, 0.0]}, "other_reactions": [{"equation": "Hf(NMe₂)₄ → Hf(NMe₂)₃* + NMe₂*", "doubts": ["Some of these results are doubtful; see the notes after them."], "r²SCAN+rVV10": {"reaction_energy_eV": -3.94}, "notes_on_the_results": {"doubts": ["At 250 °C its product mostly falls back.", "On its path the molecule comes near its periodic image, so the values include that contact."]}}], "notes_on_the_results": {"doubts": ["The bound molecule comes within 2.8 Å of its periodic image, so its energy includes that contact."]}}, "HfO₂": {"cell": "1.19 nm², 105 atoms before the gas, 1×1 k-points and 540 eV", "doubts": ["Some of these results are doubtful; see the notes after them."], "whole_molecule": {"held_by": "1 bond between its Hf and the face's O, 1 bond between its N and the face's Hf and 1 hydrogen bond between its N and the face's H", "shortest_distances_Å": {"its Hf to the face's O": 2.13, "its N to the face's Hf": 2.33, "its N to the face's H": 1.88}, "its_most_stretched_bond": "Hf–N, by 11%", "bader_charge_of_the_bound_molecule_e": 0.07, "binding_energy_eV": {"r²SCAN+rVV10": -2.19, "rev-vdW-DF2": -1.83, "optB88-vdW": -2.14, "HSE06-D3(BJ)": -2.18, "ωB97M-V": -2.24, "spread": "0.41 eV (19%)"}, "vibrations": "calculated", "desorption": {"log10_rate_constant_per_second": {"r²SCAN+rVV10": [-2.5, 2.2, 5.5], "rev-vdW-DF2": [1.7, 5.7, 8.3], "optB88-vdW": [-1.9, 2.7, 5.9], "HSE06-D3(BJ)": [-2.4, 2.3, 5.5], "ωB97M-V": [-3.2, 1.7, 5.0], "spread": [4.9, 4.0, 3.3]}}}, "fastest_reaction_by_r²SCAN+rVV10_at_250_C": {"equation": "O–H* + Hf(NMe₂)₄ → O–Hf(NMe₂)₃* + HNMe₂", "doubts": ["Some of these results are doubtful; see the notes after them."], "sort": "exchange of its NMe₂ with the face's O–H", "lengths_at_its_top_Å": {"O–H, parting": 1.1, "H–N, forming": 1.5, "Hf–O, forming": 2.56}, "barrier_eV": {"r²SCAN+rVV10": 0.13, "rev-vdW-DF2": 0.16, "optB88-vdW": 0.12, "HSE06-D3(BJ)": 0.13, "ωB97M-V": 0.11, "spread": "0.05 eV (38%)"}, "desorption_barrier_of_the_by_product_eV": {"r²SCAN+rVV10": 1.08, "rev-vdW-DF2": 0.94, "optB88-vdW": 1.08, "HSE06-D3(BJ)": 0.92, "ωB97M-V": 1.17, "spread": "0.25 eV (23%)"}, "vibrations": "calculated and estimated", "notes_on_the_results": {"doubts": ["Another proposed path, which might be lower, came to nothing in DFT."]}}, "log10_rate_of_the_fastest_reaction_per_site_per_second": {"r²SCAN+rVV10": [4.1, 4.1, 4.0], "rev-vdW-DF2": [4.1, 4.1, 3.9], "optB88-vdW": [4.1, 4.1, 4.0], "HSE06-D3(BJ)": [4.1, 4.1, 4.0], "ωB97M-V": [4.1, 4.1, 4.0], "spread": [0.0, 0.0, 0.1]}, "other_reactions": [{"equation": "Hf(NMe₂)₄ → HfC₈H₂₄N₄(H)*, with what it took from the face in brackets", "no_result": "DFT followed it, but its top, its product or its rate was unsound, so its values are left out. As calculated it wasn't clearly faster than those that are given, though it might be."}, {"equation": "Hf(NMe₂)₄ → Hf(NMe₂)₃* + NMe₂*", "no_result": "DFT followed it, but its top, its product or its rate was unsound, so its values are left out. As calculated it wasn't clearly faster than those that are given, though it might be."}], "notes_on_the_results": {"doubts": ["The face has rearranged under the bound molecule, in that 1 of its Hf–O bonds parted. The binding includes that, and no barrier to it was searched for."]}}}, "comparison": {"about": "These are calculated steps on ideal slabs, and no forecast of whether or where a film grows, even where the methods agree. A rule that we built on such steps called 22 of 50 published cases of selective deposition rightly (44%), where always saying “no selectivity” gets 25. What follows comes from the same states as the rates above. The precursor's uptake is how often an empty site gains it for at least a second. Where the bound molecule stays that long, every collision is assumed to count, less any that a calculated saddle before that state turns back. Otherwise it's the collisions times the chance of its likeliest reaction that leaves its central atom there. It has a range where a product can fall back or carry that atom off, or where the whole molecule, if it ignored its neighbours, would fill most sites but leaves within a second, as the further step that uses that state up takes a second or no time. Where r²SCAN+rVV10 has a by-product leave within that second, its calculated exit is the further step, and gives no range.", "log10_of_the_precursor's_uptake_on_Ru(0001)_over_that_on_HfO₂": {"r²SCAN+rVV10": [0.0, 0.0, 0.0], "rev-vdW-DF2": [0.0, 0.0, 0.2], "optB88-vdW": [0.0, 0.0, 0.0], "spread": [0.0, 0.0, 0.2]}, "at_250_C": "By r²SCAN+rVV10, on Ru(0001) the precursor binds by 4.0 eV and stays, and is assumed to be taken up at every collision, which is an upper limit, as any barrier on its way in is left out. On HfO₂ the precursor is taken up by reacting (O–H* + Hf(NMe₂)₄ → O–Hf(NMe₂)₃* + HNMe₂), at about 10^4 s⁻¹. Its calculated uptake is within tenfold on the two by all 3 methods. It's over 1 s⁻¹ on both by all 3 methods."}, "run_times": {"about": "Measured hours of all the calculations that this pair draws on, most of which other records share. A card is a GPU.", "programs": ["dft", "dft", "PET-MAD-S 1.6.0", "simple-dftd3 1.7"], "r²SCAN+rVV10": {"core_hours": 422.8}, "rev-vdW-DF2": {"core_hours": 17.96}, "optB88-vdW": {"core_hours": 18.09}, "HSE06-D3(BJ)": {"core_hours": 3.02, "card_hours": 0.06}, "ωB97M-V": {"core_hours": 8.68, "card_hours": 0.14}, "searches, and other runs": {"core_hours": 105.85, "card_hours": 0.1}}}